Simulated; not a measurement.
{"pair": "Mn–Ag", "atomic_numbers": [25, 47], "series": ["Short-range repulsion between Mn and another atom", "Short-range repulsion between Ag and another atom"], "about": "The energy of two neutral atoms as they're pushed together, over that of the separate atoms in the same method. It sets how an ion scatters and slows in plasma etching, sputtering and implantation. Each value is that of the lowest electronic state found with the nuclei at rest. A real collision can be too fast to stay in that state, and can eject electrons, and in a solid the neighbours change the last few eV.", "method": "All-electron calculations in PySCF, spin-unrestricted, with scalar relativity (spin-free X2C), Gaussian nuclei, density fitting and no spin–orbit coupling. The basis is Dyall's uncontracted all-electron triple-zeta one, to which we added even-tempered diffuse functions, and d and f functions in its gaps. It has no counterpoise correction. Of the functionals, r²SCAN is the main one, and only ωB97M-V has a term for dispersion.", "search": "At each distance r²SCAN searched the spins and the numbers of filled σ, π, δ and φ orbitals, in the like double-zeta basis, with real orbitals and the symmetry C2v. It moved one electron at a time, tried the neighbouring distances' configurations and orbitals, and tried opposite spins on the two atoms. The other methods ranked up to twelve of its configurations within 2 eV of its lowest, in that basis. Its own lowest few and each of theirs were then run in the triple-zeta basis, where each method gives its lowest. They all start from r²SCAN's orbitals, so they can miss a state that it puts higher or lacks, as where Hartree–Fock would part the two spins further, or slide into another of the same symmetry. No solution's stability was tested, so one may be a saddle point, and too high. For each free atom, up to eight within 2 eV were run in every method. A d-block atom was also run from every high-spin filling of its s and d orbitals, and of their hybrids. Under about 100 eV, Hartree–Fock then made a like search of its own for the pair, and gives the lower of its two results. MP2 and CCSD(T) weren't run on that search's states.", "correlated_methods": "CCSD(T) is unrestricted MP2 in the triple-zeta basis, plus the difference between CCSD(T) and MP2 in the double-zeta one, without its highest empty orbitals. For the pair it's the lowest over the configurations that are lowest in r²SCAN, ωB97M-V or MP2. A run with an amplitude over 0.6 has broken down, and isn't counted, for the pair or for an atom. CCSD(T) also needs the same Hartree–Fock determinant in both bases. So under 100 eV it isn't given where a jump in the difference between their MP2 correlation energies suggests otherwise, as at about 0.2% of points. MP2 and CCSD(T) correlate the outer 34 of the 72 electrons, and are given only at distances where a gap still lies between those and the rest. In MP2 tests of four heavy pairs that freeze shallow shells, that raised the repulsion by up to 4% at 20 to 110 eV, and by up to 16% at a few eV.", "formulas": "ZBL, Kr–C and Molière aren't calculations of this pair. They're the general screened Coulomb formulas that simulators of sputtering and implantation use, with the last two on Firsov's screening length, as in SDTrimSP's manual (Mutzke et al., report IPP 2019-02).", "numerical_checks": "A sample of 89 pairs was searched again, about twice as widely. Atoms with open d shells are the hardest to search, and there is one such atom in 39 of those pairs, and two in 14. Of the sample's 1845 distances, the second search was over 0.05 eV lower at 5 (at worst by 0.08 eV, for Mg–La at 2.2 Å, or 4% of its energy of 2.11 eV), and the first at 4 (at worst by 0.12 eV, for Br–Zr at 2 Å, or 7.1% of its energy of -1.67 eV). At 24 test geometries of 12 pairs, a much finer grid, exact integrals on the same density, and dropping fewer nearly dependent functions each moved r²SCAN's repulsion by at most 0.004 eV, and at most 0.7%.", "lab_check": "This sort of pair hasn't been checked against measurements, which we have only for pairs of noble gases. Pairs of noble gases missed our check against 26 curves of 14 pairs, which were fitted to the scattering of fast beams between 1954 and 1974, and mostly come from one review (Leonas, Sov. Phys. Usp. 15, 266 (1973)). At the middles of those curves, from 0.4 to 78 eV, r²SCAN's closest approach is off by a mean 5.4% (the mark was 5%, the signed mean is +3.7% and the worst 13%), CCSD(T)'s by 5.4% and the ZBL formula's by 9.7%. In its changes between pairs, of a mean 0.61 Å, r²SCAN is off by 21% (the mark was a third), with the right sign in 219 of the 222 over 0.1 Å.", "free_atoms_in_r²SCAN": {"Mn": {"spin": 5, "highest_filled_level_eV": -4.55}, "Ag": {"spin": 1, "highest_filled_level_eV": -4.94}}, "energies_eV": [{"distance_Å": 0.25, "r²SCAN": 11879.9, "LDA": 11852.6, "PBE0": 11875.4, "ωB97M-V": 11880.9, "Hartree–Fock": 11899.9, "ZBL": 11906.2, "Kr–C": 11566.7, "Molière": 11638.0}, {"distance_Å": 0.3, "r²SCAN": 7620.7, "LDA": 7600.6, "PBE0": 7616.6, "ωB97M-V": 7621.1, "Hartree–Fock": 7630.6, "MP2": 7626.0, "CCSD(T)": 7626.9, "ZBL": 7689.6, "Kr–C": 7507.1, "Molière": 7841.3}, {"distance_Å": 0.35, "r²SCAN": 5123.0, "LDA": 5107.0, "PBE0": 5120.2, "ωB97M-V": 5123.6, "Hartree–Fock": 5131.2, "MP2": 5126.9, "CCSD(T)": 5127.8, "ZBL": 5186.0, "Kr–C": 5075.4, "Molière": 5527.6}, {"distance_Å": 0.4, "r²SCAN": 3568.4, "LDA": 3554.6, "PBE0": 3566.0, "ωB97M-V": 3569.0, "Hartree–Fock": 3575.2, "MP2": 3572.0, "CCSD(T)": 3572.5, "ZBL": 3617.9, "Kr–C": 3540.6, "Molière": 4021.7}, {"distance_Å": 0.45, "r²SCAN": 2562.2, "LDA": 2550.3, "PBE0": 2560.4, "ωB97M-V": 2563.1, "Hartree–Fock": 2568.6, "MP2": 2565.8, "CCSD(T)": 2566.3, "ZBL": 2593.3, "Kr–C": 2532.8, "Molière": 2993.2}, {"distance_Å": 0.5, "r²SCAN": 1891.0, "LDA": 1881.0, "PBE0": 1889.9, "ωB97M-V": 1892.4, "Hartree–Fock": 1897.8, "MP2": 1894.6, "CCSD(T)": 1895.4, "ZBL": 1900.6, "Kr–C": 1850.1, "Molière": 2265.3}, {"distance_Å": 0.6, "r²SCAN": 1025.1, "LDA": 1017.7, "PBE0": 1024.3, "ωB97M-V": 1026.3, "Hartree–Fock": 1030.9, "MP2": 1026.8, "CCSD(T)": 1027.7, "ZBL": 1075.4, "Kr–C": 1038.2, "Molière": 1344.2}, {"distance_Å": 0.7, "r²SCAN": 565.4, "LDA": 560.1, "PBE0": 565.2, "ωB97M-V": 566.8, "Hartree–Fock": 570.7, "MP2": 566.4, "CCSD(T)": 567.5, "ZBL": 641.1, "Kr–C": 613.9, "Molière": 823.8}, {"distance_Å": 0.8, "r²SCAN": 329.7, "LDA": 325.5, "PBE0": 329.8, "ωB97M-V": 331.1, "Hartree–Fock": 335.3, "MP2": 330.0, "CCSD(T)": 331.4, "ZBL": 397.4, "Kr–C": 377.4, "Molière": 516.3}, {"distance_Å": 0.9, "r²SCAN": 201.5, "LDA": 197.9, "PBE0": 201.8, "ωB97M-V": 202.9, "Hartree–Fock": 207.6, "MP2": 201.2, "CCSD(T)": 203.0, "ZBL": 253.8, "Kr–C": 238.9, "Molière": 328.8}, {"distance_Å": 1.0, "r²SCAN": 127.2, "LDA": 123.9, "PBE0": 127.7, "ωB97M-V": 128.5, "Hartree–Fock": 133.8, "MP2": 126.5, "CCSD(T)": 128.6, "ZBL": 166.2, "Kr–C": 154.6, "Molière": 212.1}, {"distance_Å": 1.1, "r²SCAN": 82.39, "LDA": 79.2, "PBE0": 82.96, "ωB97M-V": 83.6, "Hartree–Fock": 89.53, "MP2": 81.25, "CCSD(T)": 83.53, "ZBL": 111.2, "Kr–C": 101.7, "Molière": 138.2}, {"distance_Å": 1.2, "r²SCAN": 54.52, "LDA": 51.25, "PBE0": 55.26, "ωB97M-V": 55.77, "Hartree–Fock": 62.23, "MP2": 53.18, "ZBL": 75.79, "Kr–C": 67.82, "Molière": 90.82}, {"distance_Å": 1.3, "r²SCAN": 35.45, "LDA": 33.18, "PBE0": 36.53, "ωB97M-V": 37.16, "Hartree–Fock": 42.53, "MP2": 35.88, "CCSD(T)": 37.13, "ZBL": 52.55, "Kr–C": 45.67, "Molière": 60.09}, {"distance_Å": 1.4, "r²SCAN": 23.11, "LDA": 21.05, "PBE0": 24.21, "ωB97M-V": 24.77, "Hartree–Fock": 28.92, "MP2": 23.98, "CCSD(T)": 24.75, "ZBL": 37.01, "Kr–C": 31.01, "Molière": 40.0}, {"distance_Å": 1.5, "r²SCAN": 15.06, "LDA": 13.28, "PBE0": 15.94, "ωB97M-V": 16.52, "Hartree–Fock": 19.26, "MP2": 15.77, "CCSD(T)": 16.23, "ZBL": 26.44, "Kr–C": 21.19, "Molière": 26.76}, {"distance_Å": 1.6, "r²SCAN": 9.242, "LDA": 7.979, "PBE0": 10.07, "ωB97M-V": 10.61, "Hartree–Fock": 12.89, "MP2": 9.951, "CCSD(T)": 10.31, "ZBL": 19.14, "Kr–C": 14.57, "Molière": 17.98}, {"distance_Å": 1.8, "r²SCAN": 2.937, "LDA": 2.02, "PBE0": 3.654, "ωB97M-V": 4.128, "Hartree–Fock": 5.77, "MP2": 3.516, "CCSD(T)": 3.808, "ZBL": 10.39, "Kr–C": 6.969, "Molière": 8.214}, {"distance_Å": 2.0, "r²SCAN": 0.209, "LDA": -0.463, "PBE0": 0.809, "ωB97M-V": 1.224, "Hartree–Fock": 2.456, "MP2": 0.627, "CCSD(T)": 0.918, "ZBL": 5.862, "Kr–C": 3.381, "Molière": 3.798}, {"distance_Å": 2.2, "r²SCAN": -0.923, "LDA": -1.414, "PBE0": -0.429, "ωB97M-V": -0.07, "Hartree–Fock": 0.867, "MP2": -0.608, "CCSD(T)": -0.336, "ZBL": 3.414, "Kr–C": 1.657, "Molière": 1.774}, {"distance_Å": 2.4, "r²SCAN": -1.311, "LDA": -1.67, "PBE0": -0.907, "ωB97M-V": -0.597, "Hartree–Fock": 0.116, "MP2": -1.035, "CCSD(T)": -0.806, "ZBL": 2.038, "Kr–C": 0.82, "Molière": 0.836}], "closest_approach": {"about": "The turning point of a head-on collision with that energy in the centre-of-mass frame, by interpolating each method's energies.", "values": [{"energy_eV": 1, "distance_Å": {"r²SCAN": 1.922, "LDA": 1.862, "PBE0": 1.98, "ωB97M-V": 2.025, "Hartree–Fock": 2.178, "MP2": 1.962, "CCSD(T)": 1.991, "ZBL": 2.688, "Kr–C": 2.343, "Molière": 2.352}, "formulas'_errors_in_%_of_r²SCAN's_distance": {"ZBL": 39.9, "Kr–C": 21.9, "Molière": 22.4}, "of_the_methods_but_Hartree–Fock": {"spread_in_%_of_r²SCAN's_distance": 8.5, "against_ZBL": "all stop the atoms closer together"}}, {"energy_eV": 3, "distance_Å": {"r²SCAN": 1.797, "LDA": 1.752, "PBE0": 1.834, "ωB97M-V": 1.86, "Hartree–Fock": 1.956, "MP2": 1.826, "CCSD(T)": 1.842, "ZBL": 2.249, "Kr–C": 2.033, "Molière": 2.062}, "formulas'_errors_in_%_of_r²SCAN's_distance": {"ZBL": 25.2, "Kr–C": 13.2, "Molière": 14.7}, "of_the_methods_but_Hartree–Fock": {"spread_in_%_of_r²SCAN's_distance": 6.0, "against_ZBL": "all stop the atoms closer together"}}, {"energy_eV": 10, "distance_Å": {"r²SCAN": 1.584, "LDA": 1.557, "PBE0": 1.601, "ωB97M-V": 1.613, "Hartree–Fock": 1.663, "MP2": 1.599, "CCSD(T)": 1.606, "ZBL": 1.813, "Kr–C": 1.702, "Molière": 1.749}, "formulas'_errors_in_%_of_r²SCAN's_distance": {"ZBL": 14.4, "Kr–C": 7.4, "Molière": 10.4}, "of_the_methods_but_Hartree–Fock": {"spread_in_%_of_r²SCAN's_distance": 3.5, "against_ZBL": "all stop the atoms closer together"}}, {"energy_eV": 30, "distance_Å": {"r²SCAN": 1.339, "LDA": 1.322, "PBE0": 1.348, "ωB97M-V": 1.353, "Hartree–Fock": 1.391, "MP2": 1.345, "CCSD(T)": 1.353, "ZBL": 1.462, "Kr–C": 1.409, "Molière": 1.471}, "formulas'_errors_in_%_of_r²SCAN's_distance": {"ZBL": 9.2, "Kr–C": 5.2, "Molière": 9.9}, "of_the_methods_but_Hartree–Fock": {"spread_in_%_of_r²SCAN's_distance": 2.3, "against_ZBL": "all stop the atoms closer together"}}, {"energy_eV": 100, "distance_Å": {"r²SCAN": 1.055, "LDA": 1.047, "PBE0": 1.056, "ωB97M-V": 1.058, "Hartree–Fock": 1.072, "MP2": 1.053, "CCSD(T)": 1.058, "ZBL": 1.127, "Kr–C": 1.104, "Molière": 1.177}, "formulas'_errors_in_%_of_r²SCAN's_distance": {"ZBL": 6.9, "Kr–C": 4.7, "Molière": 11.6}, "of_the_methods_but_Hartree–Fock": {"spread_in_%_of_r²SCAN's_distance": 1.0, "against_ZBL": "all stop the atoms closer together"}}, {"energy_eV": 300, "distance_Å": {"r²SCAN": 0.819, "LDA": 0.816, "PBE0": 0.819, "ωB97M-V": 0.819, "Hartree–Fock": 0.822, "MP2": 0.819, "CCSD(T)": 0.82, "ZBL": 0.862, "Kr–C": 0.849, "Molière": 0.921}, "formulas'_errors_in_%_of_r²SCAN's_distance": {"ZBL": 5.3, "Kr–C": 3.8, "Molière": 12.5}, "of_the_methods_but_Hartree–Fock": {"spread_in_%_of_r²SCAN's_distance": 0.5, "against_ZBL": "all stop the atoms closer together"}}, {"energy_eV": 1000, "distance_Å": {"r²SCAN": 0.604, "LDA": 0.603, "PBE0": 0.604, "ωB97M-V": 0.604, "Hartree–Fock": 0.605, "MP2": 0.604, "CCSD(T)": 0.605, "ZBL": 0.614, "Kr–C": 0.607, "Molière": 0.66}, "formulas'_errors_in_%_of_r²SCAN's_distance": {"ZBL": 1.6, "Kr–C": 0.5, "Molière": 9.2}, "of_the_methods_but_Hartree–Fock": {"spread_in_%_of_r²SCAN's_distance": 0.3, "against_ZBL": "all stop the atoms closer together"}}, {"energy_eV": 3000, "distance_Å": {"r²SCAN": 0.4256, "LDA": 0.425, "PBE0": 0.4255, "ωB97M-V": 0.4257, "Hartree–Fock": 0.426, "MP2": 0.4258, "CCSD(T)": 0.4258, "ZBL": 0.4277, "Kr–C": 0.4243, "Molière": 0.4496}, "formulas'_errors_in_%_of_r²SCAN's_distance": {"ZBL": 0.5, "Kr–C": -0.3, "Molière": 5.6}, "of_the_methods_but_Hartree–Fock": {"spread_in_%_of_r²SCAN's_distance": 0.2, "against_ZBL": "all stop the atoms closer together"}}]}, "momentum_transfer_cross_section": {"about": "The classical scattering integral of 1 − cos θ over the impact area, at that energy in the centre-of-mass frame, by our own quadrature. A calculated curve counts only where it's positive, so the pair's attraction is left out. The nuclear stopping is the energy that the moving atom loses to one at rest, integrated over the impact area, and so is that area times half its loss in a head-on collision. It's for the elements' mean masses, and leaves out electronic stopping.", "values": [{"energy_eV": 100, "area_Å²": {"r²SCAN": 4.1, "LDA": 4.02, "PBE0": 4.12, "ωB97M-V": 4.13, "Hartree–Fock": 4.3, "MP2": 4.07, "CCSD(T)": 4.13, "ZBL": 4.67, "Kr–C": 4.45, "Molière": 4.99}, "formulas'_errors_in_%_of_r²SCAN's_area": {"ZBL": 13.9, "Kr–C": 8.6, "Molière": 21.6}, "nuclear_stopping": {"Mn on Ag": {"energy_in_the_laboratory_eV": 151, "eV_Å²": {"r²SCAN": 277.0, "ZBL": 315.0}}, "Ag on Mn": {"energy_in_the_laboratory_eV": 296, "eV_Å²": {"r²SCAN": 544.0, "ZBL": 619.0}}}}, {"energy_eV": 300, "area_Å²": {"r²SCAN": 2.51, "LDA": 2.49, "PBE0": 2.51, "ωB97M-V": 2.52, "Hartree–Fock": 2.55, "MP2": 2.5, "CCSD(T)": 2.52, "ZBL": 2.8, "Kr–C": 2.72, "Molière": 3.16}, "formulas'_errors_in_%_of_r²SCAN's_area": {"ZBL": 11.7, "Kr–C": 8.4, "Molière": 25.8}, "nuclear_stopping": {"Mn on Ag": {"energy_in_the_laboratory_eV": 453, "eV_Å²": {"r²SCAN": 508.0, "ZBL": 568.0}}, "Ag on Mn": {"energy_in_the_laboratory_eV": 889, "eV_Å²": {"r²SCAN": 998.0, "ZBL": 1110.0}}}}, {"energy_eV": 1000, "area_Å²": {"r²SCAN": 1.39, "LDA": 1.38, "PBE0": 1.39, "ωB97M-V": 1.39, "Hartree–Fock": 1.39, "MP2": 1.39, "CCSD(T)": 1.39, "ZBL": 1.48, "Kr–C": 1.44, "Molière": 1.71}, "formulas'_errors_in_%_of_r²SCAN's_area": {"ZBL": 6.5, "Kr–C": 4.0, "Molière": 23.5}, "nuclear_stopping": {"Mn on Ag": {"energy_in_the_laboratory_eV": 1509, "eV_Å²": {"r²SCAN": 937.0, "ZBL": 998.0}}, "Ag on Mn": {"energy_in_the_laboratory_eV": 2963, "eV_Å²": {"r²SCAN": 1840.0, "ZBL": 1960.0}}}}, {"energy_eV": 3000, "area_Å²": {"r²SCAN": 0.744, "LDA": 0.742, "PBE0": 0.743, "ωB97M-V": 0.744, "Hartree–Fock": 0.745, "MP2": 0.745, "CCSD(T)": 0.745, "ZBL": 0.751, "Kr–C": 0.738, "Molière": 0.855}, "formulas'_errors_in_%_of_r²SCAN's_area": {"ZBL": 1.0, "Kr–C": -0.8, "Molière": 15.0}, "nuclear_stopping": {"Mn on Ag": {"energy_in_the_laboratory_eV": 4528, "eV_Å²": {"r²SCAN": 1510.0, "ZBL": 1520.0}}, "Ag on Mn": {"energy_in_the_laboratory_eV": 8890, "eV_Å²": {"r²SCAN": 2960.0, "ZBL": 2990.0}}}}]}, "electronic_states": {"about": "In r²SCAN. The screening is the energy as a share of the bare nuclei's repulsion. The spin is the excess of electrons with one spin over those with the other, or 2S. Where S² is well over S(S + 1), the determinant mixes several spin states, and its spin needn't be the true ground state's. Other methods' spins are given where their lowest configuration's differs. A dipole is positive if the second atom's end is. The next configuration's energy is over the lowest's, and is given only where one that was run lies within 1 eV. It has to differ in its numbers of σ, π, δ or φ electrons, or of doubly filled orbitals.", "values": [{"distance_Å": 0.25, "screening": 0.176, "electrons": "30 σ, 28 π, 12 δ, 2 φ", "spin": 2, "S²": 2.05, "highest_filled_level_eV": -1.52, "dipole_D": -3.19, "next_configuration_eV": 0.5, "starts_tried": 21}, {"distance_Å": 0.3, "screening": 0.135, "electrons": "30 σ, 30 π, 12 δ", "spin": 2, "S²": 2.0, "highest_filled_level_eV": -4.6, "dipole_D": 1.06, "starts_tried": 13}, {"distance_Å": 0.35, "screening": 0.106, "electrons": "29 σ, 31 π, 12 δ", "spin": 2, "S²": 2.01, "highest_filled_level_eV": -4.36, "dipole_D": 1.86, "next_configuration_eV": 0.14, "starts_tried": 13}, {"distance_Å": 0.4, "screening": 0.0844, "electrons": "29 σ, 31 π, 12 δ", "spin": 2, "S²": 2.01, "highest_filled_level_eV": -4.89, "dipole_D": 1.78, "next_configuration_eV": 0.72, "starts_tried": 11}, {"distance_Å": 0.45, "screening": 0.0681, "electrons": "29 σ, 31 π, 12 δ", "spin": 2, "S²": 2.01, "highest_filled_level_eV": -4.76, "dipole_D": 1.91, "next_configuration_eV": 0.71, "starts_tried": 15}, {"distance_Å": 0.5, "screening": 0.0559, "electrons": "29 σ, 31 π, 12 δ", "spin": 2, "S²": 2.01, "highest_filled_level_eV": -4.32, "dipole_D": 2.1, "spin_in_other_methods": {"Hartree–Fock": 4, "MP2": 4}, "next_configuration_eV": 0.26, "starts_tried": 16}, {"distance_Å": 0.6, "screening": 0.0364, "electrons": "30 σ, 30 π, 12 δ", "spin": 2, "S²": 2.05, "highest_filled_level_eV": -4.24, "dipole_D": -1.77, "next_configuration_eV": 0.71, "starts_tried": 24}, {"distance_Å": 0.7, "screening": 0.0234, "electrons": "30 σ, 30 π, 12 δ", "spin": 2, "S²": 2.05, "highest_filled_level_eV": -4.12, "dipole_D": -1.65, "next_configuration_eV": 0.86, "starts_tried": 24}, {"distance_Å": 0.8, "screening": 0.0156, "electrons": "30 σ, 30 π, 12 δ", "spin": 2, "S²": 2.06, "highest_filled_level_eV": -4.28, "dipole_D": -1.75, "starts_tried": 22}, {"distance_Å": 0.9, "screening": 0.0107, "electrons": "30 σ, 30 π, 12 δ", "spin": 2, "S²": 2.06, "highest_filled_level_eV": -4.38, "dipole_D": -1.9, "next_configuration_eV": 0.92, "starts_tried": 22}, {"distance_Å": 1.0, "screening": 0.00752, "electrons": "30 σ, 30 π, 12 δ", "spin": 2, "S²": 2.06, "highest_filled_level_eV": -4.36, "dipole_D": -1.93, "next_configuration_eV": 0.57, "starts_tried": 21}, {"distance_Å": 1.1, "screening": 0.00536, "electrons": "30 σ, 30 π, 12 δ", "spin": 2, "S²": 2.06, "highest_filled_level_eV": -4.23, "dipole_D": -1.64, "next_configuration_eV": 0.11, "starts_tried": 17}, {"distance_Å": 1.2, "screening": 0.00387, "electrons": "31 σ, 29 π, 12 δ", "spin": 2, "S²": 2.01, "highest_filled_level_eV": -3.61, "dipole_D": -0.47, "spin_in_other_methods": {"Hartree–Fock": 4}, "next_configuration_eV": 0.22, "starts_tried": 21}, {"distance_Å": 1.3, "screening": 0.00272, "electrons": "31 σ, 30 π, 11 δ", "spin": 4, "S²": 6.02, "highest_filled_level_eV": -4.03, "dipole_D": -0.24, "next_configuration_eV": 0.68, "starts_tried": 19}, {"distance_Å": 1.4, "screening": 0.00191, "electrons": "31 σ, 30 π, 11 δ", "spin": 4, "S²": 6.02, "highest_filled_level_eV": -3.88, "dipole_D": -0.61, "spin_in_other_methods": {"Hartree–Fock": 6}, "next_configuration_eV": 0.91, "starts_tried": 23}, {"distance_Å": 1.5, "screening": 0.00133, "electrons": "32 σ, 30 π, 10 δ", "spin": 6, "S²": 12.03, "highest_filled_level_eV": -3.63, "dipole_D": -0.14, "spin_in_other_methods": {"LDA": 4}, "next_configuration_eV": 0.13, "starts_tried": 24}, {"distance_Å": 1.6, "screening": 0.000874, "electrons": "32 σ, 30 π, 10 δ", "spin": 6, "S²": 12.03, "highest_filled_level_eV": -3.8, "dipole_D": -0.33, "next_configuration_eV": 0.74, "starts_tried": 19}, {"distance_Å": 1.8, "screening": 0.000312, "electrons": "32 σ, 30 π, 10 δ", "spin": 6, "S²": 12.03, "highest_filled_level_eV": -3.95, "dipole_D": -0.64, "next_configuration_eV": 0.9, "starts_tried": 17}, {"distance_Å": 2.0, "screening": 2.47e-05, "electrons": "32 σ, 30 π, 10 δ", "spin": 6, "S²": 12.03, "highest_filled_level_eV": -4.02, "dipole_D": -0.89, "next_configuration_eV": 0.96, "starts_tried": 17}, {"distance_Å": 2.2, "screening": -0.00012, "electrons": "32 σ, 30 π, 10 δ", "spin": 6, "S²": 12.03, "highest_filled_level_eV": -4.07, "dipole_D": -1.11, "starts_tried": 17}, {"distance_Å": 2.4, "screening": -0.000186, "electrons": "32 σ, 30 π, 10 δ", "spin": 6, "S²": 12.02, "highest_filled_level_eV": -4.1, "dipole_D": -1.35, "starts_tried": 17}]}, "convergence_with_the_basis": [{"distance_Å": 0.45, "r²SCAN_eV": {"double_zeta": 2598.3, "triple_zeta": 2562.2, "quadruple_zeta": 2556.2}, "triple_over_quadruple_in_%": 0.2}, {"distance_Å": 0.8, "r²SCAN_eV": {"double_zeta": 337.5, "triple_zeta": 329.7, "quadruple_zeta": 328.1}, "triple_over_quadruple_in_%": 0.5}, {"distance_Å": 1.3, "r²SCAN_eV": {"double_zeta": 36.07, "triple_zeta": 35.45, "quadruple_zeta": 35.36}, "triple_over_quadruple_in_%": 0.3}, {"distance_Å": 1.8, "r²SCAN_eV": {"double_zeta": 2.964, "triple_zeta": 2.937, "quadruple_zeta": 2.926}, "triple_over_quadruple_in_%": 0.4}], "against_VASP": {"about": "How close VASP's PAW files can come. These are other runs than those above: r²SCAN without spin and with Fermi smearing of 0.3 eV, for the pair and its atoms, so that both codes treat spin and occupations alike. The values are free energies. VASP had its PBE-made files, a cubic box of 11 Å and the stated cutoff. Its error is against PySCF with all electrons, and includes those of its frozen cores, its overlapping spheres, its cutoff and its box, and that of PySCF's basis. The box's reached 3.5% in tests with Cs, at 3 eV. VASP's error is given as a percentage only where the all-electron repulsion is over 3 eV. A null is a run that didn't converge or finish, as VASP's may not where its spheres overlap far.", "values": [{"distance_Å": 0.9, "all_electrons_eV": 197.1, "VASP_eV": {"Mn and Ag at 400 eV": 65.05, "Mn_pv and Ag_pv at 400 eV": 212.4, "Mn_sv_GW and Ag_sv_GW at 900 eV": 279.3}, "error_in_%": {"Mn and Ag at 400 eV": -67.0, "Mn_pv and Ag_pv at 400 eV": 7.8, "Mn_sv_GW and Ag_sv_GW at 900 eV": 41.7}}, {"distance_Å": 1.0, "all_electrons_eV": 122.7, "VASP_eV": {"Mn and Ag at 400 eV": 37.39, "Mn_pv and Ag_pv at 400 eV": 123.1, "Mn_sv_GW and Ag_sv_GW at 900 eV": 157.1}, "error_in_%": {"Mn and Ag at 400 eV": -69.5, "Mn_pv and Ag_pv at 400 eV": 0.4, "Mn_sv_GW and Ag_sv_GW at 900 eV": 28.1}}, {"distance_Å": 1.1, "all_electrons_eV": 77.57, "VASP_eV": {"Mn and Ag at 400 eV": 23.11, "Mn_pv and Ag_pv at 400 eV": 73.41, "Mn_sv_GW and Ag_sv_GW at 900 eV": 89.96}, "error_in_%": {"Mn and Ag at 400 eV": -70.2, "Mn_pv and Ag_pv at 400 eV": -5.4, "Mn_sv_GW and Ag_sv_GW at 900 eV": 16.0}}, {"distance_Å": 1.2, "all_electrons_eV": 49.36, "VASP_eV": {"Mn and Ag at 400 eV": 16.18, "Mn_pv and Ag_pv at 400 eV": 45.85, "Mn_sv_GW and Ag_sv_GW at 900 eV": 53.66}, "error_in_%": {"Mn and Ag at 400 eV": -67.2, "Mn_pv and Ag_pv at 400 eV": -7.1, "Mn_sv_GW and Ag_sv_GW at 900 eV": 8.7}}, {"distance_Å": 1.3, "all_electrons_eV": 31.31, "VASP_eV": {"Mn and Ag at 400 eV": 12.53, "Mn_pv and Ag_pv at 400 eV": 29.79, "Mn_sv_GW and Ag_sv_GW at 900 eV": 32.88}, "error_in_%": {"Mn and Ag at 400 eV": -60.0, "Mn_pv and Ag_pv at 400 eV": -4.8, "Mn_sv_GW and Ag_sv_GW at 900 eV": 5.0}}, {"distance_Å": 1.4, "all_electrons_eV": 19.64, "VASP_eV": {"Mn and Ag at 400 eV": 9.953, "Mn_pv and Ag_pv at 400 eV": 19.72, "Mn_sv_GW and Ag_sv_GW at 900 eV": 20.2}, "error_in_%": {"Mn and Ag at 400 eV": -49.3, "Mn_pv and Ag_pv at 400 eV": 0.4, "Mn_sv_GW and Ag_sv_GW at 900 eV": 2.9}}, {"distance_Å": 1.5, "all_electrons_eV": 12.02, "VASP_eV": {"Mn and Ag at 400 eV": 7.57, "Mn_pv and Ag_pv at 400 eV": 12.83, "Mn_sv_GW and Ag_sv_GW at 900 eV": 12.21}, "error_in_%": {"Mn and Ag at 400 eV": -37.0, "Mn_pv and Ag_pv at 400 eV": 6.8, "Mn_sv_GW and Ag_sv_GW at 900 eV": 1.6}}, {"distance_Å": 1.6, "all_electrons_eV": 7.004, "VASP_eV": {"Mn and Ag at 400 eV": 5.206, "Mn_pv and Ag_pv at 400 eV": 7.796, "Mn_sv_GW and Ag_sv_GW at 900 eV": 7.081}, "error_in_%": {"Mn and Ag at 400 eV": -25.7, "Mn_pv and Ag_pv at 400 eV": 11.3, "Mn_sv_GW and Ag_sv_GW at 900 eV": 1.1}}, {"distance_Å": 1.8, "all_electrons_eV": 1.508, "VASP_eV": {"Mn and Ag at 400 eV": 1.265, "Mn_pv and Ag_pv at 400 eV": 1.754, "Mn_sv_GW and Ag_sv_GW at 900 eV": 1.534}}, {"distance_Å": 2.0, "all_electrons_eV": -0.829, "VASP_eV": {"Mn and Ag at 400 eV": -0.87, "Mn_pv and Ag_pv at 400 eV": -0.777, "Mn_sv_GW and Ag_sv_GW at 900 eV": -0.818}}, {"distance_Å": 2.2, "all_electrons_eV": -1.718, "VASP_eV": {"Mn and Ag at 400 eV": -1.727, "Mn_pv and Ag_pv at 400 eV": -1.7, "Mn_sv_GW and Ag_sv_GW at 900 eV": -1.711}}]}, "run_times": ["a free atom's levels in PySCF, in r²SCAN and then Hartree–Fock, to choose its frozen core, 2 runs (1 atoms): 4 to 7 s each on 16 vCPUs (AMD EPYC).", "all-electron runs of a free atom in PySCF: a search of its configurations in r²SCAN, and then LDA, PBE0, ωB97M-V, Hartree–Fock, MP2 and CCSD(T), 2 runs (1 atoms): 37 to 135 s each on 16 vCPUs (AMD EPYC).", "all-electron runs of the pair at each distance in PySCF: a search of its configurations in r²SCAN, and then LDA, PBE0, ωB97M-V, Hartree–Fock, MP2 and CCSD(T) (2 atoms): 5,282 s on 32 vCPUs (Intel Xeon).", "a search of the pair's configurations, in all-electron Hartree–Fock in PySCF (2 atoms): 2,057 s on 16 vCPUs (AMD EPYC).", "all-electron runs of a free atom in PySCF, from each high-spin filling of its s and d orbitals: r²SCAN, LDA, PBE0, ωB97M-V, Hartree–Fock, MP2 and CCSD(T), 2 runs (1 atoms): 34 to 79 s each on 16 vCPUs (AMD EPYC, Intel Xeon).", "all-electron r²SCAN single points without spin in PySCF, of the pair and its atoms (2 atoms): 184 s on 16 vCPUs (AMD EPYC)."]}